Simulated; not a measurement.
{"formula": "TlSbO3", "space_group": "R-3", "property": "Raman spectrum", "method": {"name": "harmonic modes at Γ, from force constants by displacements in r²SCAN+rVV10, and Born charges and Raman tensors by perturbation theory in r²SCAN, with Placzek's formula for a powder's areas at 532 nm and 300 K, off resonance", "program": "The DFT code, with our own scripts for the modes, their symmetries and their areas", "known_error": "In our tests on 40 insulators, half of 110 measured Raman lines were met within 1.4%, and nine in ten within 7%; the line of largest area was the one that is measured strongest in 8 of 10 crystals (whose spectra we took from memory), and no efficiency was set against a measured one."}, "notes": ["Strongest means of largest area. Widths aren't calculated, and a narrow line may stand taller.", "Only a few kinds of bond are examined in naming a mode's motion, so it may also stretch others.", "The vibrations are calculated without spin–orbit coupling, which can shift them with such heavy atoms.", "The remaining notes are on the crystal's structure and ground state.", "The gap in r²SCAN+rVV10 is typically 20 to 30% too narrow, by our tests."], "caution": "Some of these results are doubtful; see the notes after them.", "structure": {"cell": {"a": 5.322, "c": 21.064}, "sites": [["Tl", "6c", 0, 0, 0.1248], ["Sb", "6c", 0, 0, 0.3335], ["O", "18f", -0.0001, 0.381, 0.0526]], "relaxed_in": "r²SCAN+rVV10", "starting_structure": "a calculated one from the Materials Project"}, "values": {"lines_allowed_by_symmetry": 10, "strongest_line_cm-1": 61, "strongest_line_percent_of_area": 42, "strongest_line_efficiency_1e-9_per_cm_per_sr": 760, "total_efficiency_1e-9_per_cm_per_sr": 1800, "lines": [{"frequency_cm-1": 61, "symmetry": "Eg", "area_percent_of_strongest": 100, "kinetic_energy_and_motion": "Tl 100%"}, {"frequency_cm-1": 82, "symmetry": "Ag", "area_percent_of_strongest": 23, "kinetic_energy_and_motion": "Tl 100%"}, {"frequency_cm-1": 148, "symmetry": "Ag", "area_percent_of_strongest": "<1", "kinetic_energy_and_motion": "Sb 95%"}, {"frequency_cm-1": 195, "symmetry": "Eg", "area_percent_of_strongest": 11, "kinetic_energy_and_motion": "O 97%"}, {"frequency_cm-1": 269, "symmetry": "Ag", "area_percent_of_strongest": 9, "kinetic_energy_and_motion": "O 100%"}, {"frequency_cm-1": 310, "symmetry": "Eg", "area_percent_of_strongest": 5, "kinetic_energy_and_motion": "Sb 93%"}, {"frequency_cm-1": 500, "symmetry": "Eg", "area_percent_of_strongest": 2, "kinetic_energy_and_motion": "O 100%; stretches Sb–O"}, {"frequency_cm-1": 602, "symmetry": "Ag", "area_percent_of_strongest": "<1", "kinetic_energy_and_motion": "O 95%; stretches Sb–O"}, {"frequency_cm-1": 646, "symmetry": "Eg", "area_percent_of_strongest": 25, "kinetic_energy_and_motion": "O 96%; stretches Sb–O"}, {"frequency_cm-1": 648, "symmetry": "Ag", "area_percent_of_strongest": 60, "kinetic_energy_and_motion": "O 100%; stretches Sb–O"}], "optical_modes_by_where_symmetry_allows_them": {"Raman": "5Ag + 5Eg", "infrared": "4Au + 4Eu"}, "mean_electronic_permittivity": 4.24}, "ground_state": {"method": "r²SCAN+rVV10", "program": "dft", "energy_above_hull_meV_per_atom": 0, "magnetic_order": "none"}, "notes_on_the_results": {"notes": ["With a least direct gap of only 2.96 eV in r²SCAN+rVV10, the Raman strengths are rough, and in our test a gap of 1.2 eV gave ZnO the wrong strongest line. They grow fast as a gap narrows, so any error in the gap shows in them, and a laser of 2.33 eV that is near the real gap, or above it, gives other strengths, by resonance.", "A separate calculation of its harmonic spectrum, by frozen waves, found no imaginary mode at its own wavevectors."]}, "run_times": {"this_property": ["r²SCAN+rVV10 finite-difference Γ-point phonons with their ground state (10 atoms, 81 k-points): 57 s on 4 vCPUs (AMD EPYC 9R45).", "r²SCAN DFPT permittivity and Born charges with their ground state (10 atoms, 81 k-points, further k-points of its own for the field's response): 16 s on 4 vCPUs (Intel Xeon 6975P-C).", "r²SCAN DFPT Raman tensors and χ⁽²⁾ with their ground state (10 atoms, 5×5×5 k-mesh, further k-points of its own for the field's response): 42 s on 16 vCPUs (Intel Xeon).", "Together these used 16 vCPU-minutes."]}}